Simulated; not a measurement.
{"formula": "RbSb2", "space_group": "C2/m", "property": "point defect", "of": {"defect": "Te on Sb's site", "site": ["Sb", "4i", 0.4331, 0, 0.1847]}, "method": {"name": "r²SCAN+rVV10 supercell at one k-point, searched from several starting structures in PBEsol, corrected for its size, and set against HSE06's band edges", "program": "VASP 6.6.1, with our DFT code for the band edges and the permittivity, and pydefect 0.10.1 for the correction"}, "notes": ["Charges from +1 to −1 were calculated, in a supercell of 48 atoms whose images lie 12.0 Å apart. There, at one mean-value k-point, away from Γ, VASP relaxed twelve defect structures with PBEsol, and then, with r²SCAN+rVV10, the best at each charge that the defect held. A relaxation stops, often at its first step in the second functional, once it is predicted to gain under 4 meV more in the first or 8 meV in the second, and that gain is counted. One that runs out of steps may have up to 50 meV left. The size correction (after Kumagai and Oba) uses a static permittivity of 7.3 to 12.7 by axis. Of two sites it is on the one that is lowest at a charge of +1, by 0.65 eV in PBEsol. Its other charges were started only there, and on another site its levels may differ.", "The remaining notes are on the crystal's structure and ground state.", "Without spin–orbit coupling, a narrow gap in r²SCAN+rVV10 of a compound of Sb, Te, Hg or Tl can be too wide as well as too narrow."], "caution": "Some of these results are doubtful; see the notes after them.", "values": {"host_band_gap_eV": 0.88, "stable_charges": [1, 0, -1], "transition_levels": [{"charges": "+1/0", "above_valence_band_eV": 0.28, "below_conduction_band_eV": 0.6}, {"charges": "0/-1", "above_valence_band_eV": 0.45, "below_conduction_band_eV": 0.43}], "formation_energy_with_fermi_level_at_valence_band_top_eV": {"+1": 0.82, "0": 1.1, "-1": 1.56}, "formation_energy_with_fermi_level_in_mid_gap_eV": 1.1, "growth_for_these_energies": {"favours_the_defect": "most", "chemical_potentials_from_elements_at_0_K_eV": {"Te": -1.19, "Sb": 0.0}, "in_equilibrium_with": ["elemental Sb", "solid Rb₂Te from the Materials Project"]}, "unpaired_electrons": {"+1": 0, "0": 1, "-1": 0}, "capture_of_a_carrier": {"charge_before": -1, "captures": "hole", "zero_phonon_line_eV": 0.45, "relaxation_energy_eV": 0.32, "mean_phonon_energy_meV": 5, "huang_rhys_factor": 61.3, "classical_barrier_to_nonradiative_capture_eV": 0.01, "emission_peak_if_radiative_eV": null, "emission_width_at_300_K_eV": null}}, "structure": {"cell": {"a": 13.911, "b": 4.166, "c": 8.592, "beta": 105.25}, "sites": [["Rb", "4i", 0.1637, 0, 0.1993], ["Sb", "4i", 0.0968, 0, 0.6093], ["Sb", "4i", 0.4331, 0, 0.1847]], "relaxed_in": "r²SCAN+rVV10", "starting_structure": "a calculated one from the Materials Project"}, "ground_state": {"method": "r²SCAN+rVV10", "program": "our DFT code", "energy_above_hull_meV_per_atom": 0, "magnetic_order": "none"}, "notes_on_the_results": {"notes": ["Aligned by the mean electrostatic potential, HSE06's valence-band top lies 0.16 eV below r²SCAN+rVV10's, and its conduction-band bottom 0.13 eV above r²SCAN+rVV10's, whose gap is 0.59 eV with the supercell's settings. These values leave out spin–orbit coupling, which narrows the ground state's gap by 0.05 eV. Unless it is said below, a deep level stays put while those edges move, so its depth changes by that edge's shift.", "At a charge of +1, it has 2 Sb at 2.90 Å, where Sb had 2 Sb at 2.83 Å. At a charge of 0, with one unpaired electron and 72% of the atoms' spin on one Sb and one Te, it has 2 Sb at 2.83 to 3.42 Å, where Sb had 2 Sb at 2.83 Å, and lies 0.4 Å off the site. At a charge of −1, it has 2 Sb at 2.83 to 3.42 Å, where Sb had 2 Sb at 2.83 Å (of which 1 Sb is now 4.11 Å away), and lies 0.9 Å off the site.", "At a charge of −1 the defect can capture a hole from the valence-band top, which frees 0.45 eV. The atoms then move, by 9.2 amu^½ Å in mass-weighted distance, and give 0.32 eV to phonons, so the emission peaks at 0.14 eV. Of that relaxation, 0.04 eV is the correction for the cell's size, mostly for the ions' polarisation beyond it. The motion and its forces are only those within the cell. By the forces that set off that motion, the phonons' mean energy is 5 meV, and so the Huang–Rhys factor is 61. That makes the band 0.10 eV wide at half its height in the cold, and 0.30 eV at 300 K. The two states' parabolas cross 0.01 eV up, which is the classical barrier to capture without light. Any error in HSE06's gap passes into these energies. Stiff modes rule the phonons' mean energy, so the Huang–Rhys factor is a lower bound. By these energies so much of what the capture frees goes to phonons that it would hardly give light, so its peak and width are only for information. In our tests in GaN, this method's emission peaks were 0.15 to 0.9 eV too low.", "The charge 0 is stable by only 0.09 eV, which is within this method's error, so it may not be stable at all. Only the nearest neighbours are listed, so longer bonds may be left out."], "on_the_method": {"known_error": "Twenty donors' levels were 0.15 eV from measured ones on average, but the seven deeper than 0.1 eV were 0.4 off and the worst 1.4; formation energies were 0.5 eV off for Schottky and Frenkel pairs, nearly all in halides, and a like calculation of neutral oxygen vacancies was 0.8 eV off."}}, "run_times": {"this_property": ["Our DFT code, r²SCAN single point, 2 runs (6 atoms): 6 s (36 k-points) and 29 s (200 k-points) on 4 vCPUs.", "Our DFT code, r²SCAN single point with band energies (6 atoms, 120 k-points, bands at 168 k-points): 10 s on 16 vCPUs (AMD EPYC).", "Our DFT code, r²SCAN single point with band energies (6 atoms, 120 k-points, bands at 35 k-points): 13 s on 4 vCPUs (AMD EPYC).", "Our DFT code, HSE06 single point with band energies (6 atoms, 80 k-points, bands at 4 k-points): 2.6 min on 16 vCPUs (AMD EPYC).", "Our DFT code, r²SCAN single point with band energies (6 atoms, 96 k-points, bands at 4 k-points): 10 s on 4 vCPUs (AMD EPYC).", "Our DFT code, r²SCAN DFPT Γ-point phonons, permittivity and Born charges with their ground state (6 atoms, 120 k-points, 605-point k-mesh for the density and further k-points of its own for the field's response): 52 s on 16 vCPUs (AMD EPYC).", "pydefect, finite-size charge corrections, 12 runs: 2 to 3 s each on 4 vCPUs (AMD EPYC), summing to 25 s.", "Its runs, timed or not, include those on the perfect crystal, and any on an element, but not those behind its hull of competing phases."]}}